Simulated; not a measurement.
{"material": "amorphous Al₅₈Zr₄₂ oxynitride with 47% N", "nominal_atomic_percent": {"Al": 24.32, "N": 27.29, "O": 30.77, "Zr": 17.61}, "how_its_cells_were_made": "The learned potential PET-MAD-S 1.6 cooled 6 melts of about 99 atoms (starting temperature 3600 to 4100 K) at 79 to 91 K/ps, with its pressure corrected to DFT's, to 45% of their starting temperature, and then to 300 K in a few ps. VASP, in r²SCAN+rVV10 without spin, then relaxed each glass's atoms and volume at 0 K. Springs kept the hot anions from pairing. So fast a quench leaves more disorder than a real glass has, and the composition may really crystallise or unmix.", "cell": "Number 3 of 6. One cell's values scatter about the glass's.", "atoms_in_the_cell": {"Al": 25, "N": 27, "O": 31, "Zr": 17}, "structure": {"method": "A learned potential's quench, last relaxed in r²SCAN+rVV10 by our DFT code.", "cubic_cell_side_angstrom": 10.552, "positions_angstrom": {"Al": [[4.02, 6.67, 8.35], [6.35, 6.77, 6.22], [8.96, 9.13, 2.6], [3.61, 0.44, 3.86], [4.53, 5.63, 0.56], [3.6, 8.02, 5.95], [0.78, 0.82, 3.06], [5.34, 8.41, 0.16], [8.24, 8.98, 10.06], [9.16, 3.88, 4.81], [7.94, 1.2, 1.8], [0.36, 2.65, 0.74], [6.38, 3.31, 3.1], [0.55, 0.53, 8.52], [9.05, 7.7, 4.96], [10.34, 6.27, 2.75], [1.76, 0.03, 6.15], [9.07, 1.33, 10.05], [5.67, 1.33, 6.45], [9.93, 5.19, 10.03], [6.42, 0.53, 9.55], [5.59, 9.17, 7.74], [8.52, 1.33, 4.42], [6.86, 6.11, 8.96], [4.8, 1.41, 1.05]], "N": [[9.05, 2.64, 0.79], [0.45, 4.48, 6.74], [2.67, 6.65, 6.99], [2.5, 4.18, 4.9], [5.82, 4.95, 10.08], [5.09, 0.42, 7.92], [5.4, 5.68, 7.5], [9.41, 1.39, 8.23], [5.06, 10.29, 0.23], [1.18, 2.51, 2.33], [3.24, 5.66, 9.71], [4.69, 7.22, 1.57], [0.87, 4.02, 10.12], [6.75, 2.41, 9.23], [8.39, 4.86, 9.13], [10.35, 7.28, 6.24], [1.95, 0.88, 4.58], [9.48, 0.4, 2.96], [5.44, 8.42, 6.08], [9.9, 7.85, 3.42], [0.28, 6.42, 8.88], [1.7, 6.06, 2.84], [6.32, 2.33, 1.54], [7.53, 1.11, 6.17], [7.86, 0.15, 0.19], [4.51, 8.34, 9.0], [1.66, 9.68, 9.18]], "O": [[10.08, 5.76, 1.12], [4.31, 9.39, 3.44], [1.84, 7.72, 0.76], [3.96, 2.03, 10.07], [4.86, 0.68, 5.07], [3.18, 3.63, 7.44], [1.67, 9.93, 2.15], [5.64, 3.05, 6.84], [7.57, 6.67, 4.86], [9.98, 2.32, 5.18], [4.97, 3.49, 4.1], [1.76, 1.34, 7.44], [8.2, 9.23, 5.36], [3.54, 4.5, 1.49], [6.79, 4.93, 2.3], [7.07, 0.67, 3.41], [10.09, 5.16, 4.12], [2.55, 7.75, 4.57], [7.17, 9.66, 8.48], [7.14, 8.55, 2.88], [0.33, 0.98, 10.37], [3.81, 1.52, 2.5], [0.21, 10.0, 6.8], [9.65, 9.14, 8.92], [7.95, 3.02, 3.87], [2.77, 9.34, 6.75], [6.98, 7.65, 10.21], [7.62, 7.02, 7.54], [9.38, 8.69, 0.9], [8.29, 4.33, 6.28], [5.09, 6.15, 4.7]], "Zr": [[1.35, 2.84, 5.99], [7.99, 2.75, 7.57], [1.76, 4.87, 8.4], [4.87, 3.49, 8.84], [8.72, 10.11, 7.15], [2.82, 8.06, 2.58], [0.68, 9.34, 0.41], [6.24, 9.72, 4.41], [4.43, 4.49, 5.83], [9.38, 5.81, 7.35], [2.88, 3.37, 2.99], [3.6, 10.48, 9.19], [6.25, 6.66, 3.1], [1.76, 5.62, 0.8], [7.33, 3.75, 0.35], [1.02, 8.09, 7.77], [1.37, 6.03, 5.08]]}}, "density": {"method": "The volume that VASP's r²SCAN+rVV10 gave after the learned potential's quench.", "known_error": "It was 4% from the measured density (root mean square) in 45 oxide glasses and dense films.", "g_per_cm3": 4.38}, "thermal_conductivity": {"method": "Calculated by the harmonic theory of Allen and Feldman, in r²SCAN+rVV10 without spin, by our plane-wave PAW DFT code. That relaxed the cell's atoms again at its volume, to 0.003 eV/Å, and found its force constants by perturbation theory, at 500 eV and Γ. They were interpolated to 4×4×4 wavevectors, with the long-ranged forces of the Born charges. A mode's diffusivity sums its couplings to the others by the heat flux, and we gave that sum's delta function a Gaussian's standard deviation of 1.4 meV, which is four spacings of the lower half of the modes. The modes have Bose–Einstein statistics, and the structure is frozen at every temperature. Anharmonicity, the long free paths of sound waves, any electrons' heat and a film's interfaces are left out.", "known_error": "It usually reads low, and it failed its check on films. For about 55 bulk oxide glasses at room temperature, it gave a median 0.8 of the measured value, and 0.65 to 1.1 for eight in ten. About a quarter of those were measured as diffusivities, which we multiplied by our own heat capacities. For 19 oxide and nitride films the median was 0.8 too, but that range was 0.5 to 1.6, and it predicted the changes between one laboratory's films no better than assuming none. In–Zn and In–Ga–Zn oxides read 0.45 to 0.75, and no oxide of Hf or Zr could be checked. Other temperatures are nearly unchecked, and the cold values can be much lower still, as Si₃N₄'s was at 100 K.", "at_300_k_w_per_m_k": 1.04, "along_x_y_and_z_at_300_k_w_per_m_k": [0.971, 0.981, 1.17], "by_temperature_w_per_m_k": {"100 K": 0.44, "150 K": 0.658, "200 K": 0.826, "250 K": 0.95, "300 K": 1.04, "400 K": 1.15, "500 K": 1.22, "600 K": 1.26}}, "dielectric_response": {"method": "Perturbation theory in r²SCAN+rVV10 by our DFT code, on a shifted 2×2×2 mesh, with the ions' part from the harmonic modes at Γ. One soft mode can dominate that part in a cell.", "known_error": "These weren't themselves checked against measurements. In 356 oxide cells both constants were a median 2% above those of a method in VASP, whose static constant erred by about 25% against measured oxides. That one was 1.6 to 1.8 times too high for five of nine films with much La or Zr, and only 0.4 to 0.6 of the four highest measured constants, those of Nb₂O₅, SrTa₂O₆, LaLuO₃ and a bismuth borate.", "electronic_dielectric_constant": 4.88, "static_dielectric_constant": 17.5, "mean_born_charges_e": {"Al": 2.82, "N": -2.85, "O": -2.41, "Zr": 4.79}}, "run_times": ["r²SCAN+rVV10 relaxation, perturbation theory with a field and Allen–Feldman sums in our DFT code (100 atoms): 428 s on 16 vCPUs (AMD EPYC)."]}